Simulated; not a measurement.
{"material": "amorphous SiO₂/largely crystalline HfO₂ with an oxide layer of 75% Ag and 25% Mo", "family": "dipole layers between amorphous silica and largely crystalline hafnia", "design": {"dopant": "Mo", "codopant": "Ag", "share": 75}, "added_cations_1e14_per_cm2": {"Ag": 5.44, "Mo": 1.81}, "method": "Learned potentials made this structure. NEP89 quenched the two films, and PET-MAD relaxed them, and then, with every mass set to 25 u, melted the middle of the stack at 5000 K, held it at 3200 K for 4.5 ps, cooled it to 1400 K in 9 ps and then to 100 K, and relaxed it. r²SCAN at 500 eV (PAW, Γ point, dipole correction) then relaxed it for up to 12 steps, towards 0.12 eV/Å. Atoms tagged 0 stayed where the potentials put them, and those tagged 2 moved as one body. The undoped stacks' and crystalline oxides' values were calculated beforehand in the DFT code, with the same PAW files. A threshold shift is the vacuum step of a blank, which is the same stack with a layer of HfO₂, less this stack's.", "check_against_measurements": "This method missed its check: for six elements, differences between mean shifts were 0.32 V off, where 0.25 was allowed and predicting no change gives 0.44. That supports a large change's direction, and not its size. The other quantities are unchecked. No measured shift was compared for Ag. No measured shift was compared for Mo.", "limits": "There is no silicon channel, gate metal or fixed charge, and the layer was put at the interface by hand. The potentials have no explicit long-range electrostatics. PET-MAD's energies favour large dipoles more than r²SCAN's do, so it probably exaggerates differences between layers. The slab's free faces can set its gap. The melt's height is fixed by an assumed volume for each oxide, which the added thickness mostly repeats.", "note": "This is one small glass. Its step scatters from glass to glass by 0.6 to 1.2 V, depending on the layer, so only the mean of many is a prediction. A state's shares are as the DFT code divides it among the atoms, and another division would give other shares.", "zero_of_the_shifts": "The blank only adds HfO₂ to HfO₂, which should shift nothing, yet its vacuum step lies 0.26 ± 0.05 V from that of the stack with no layer, for an unknown cause. So the zero of these shifts is unsure by about that much, and those from the blank were mostly more negative than the measured ones.", "threshold_shift_of_all_cells_V": {"mean": -0.892, "standard_error": 0.084, "cells": 124, "mean_from_the_stack_with_no_layer": -0.617}, "r2SCAN": {"vacuum_step_hafnia_less_silica_eV": 0.162, "slab_gap_eV": 2.133, "highest_filled_state_shares": {"O": 0.48, "Si": 0.0, "Hf": 0.02, "Ag": 0.49, "Mo": 0.01}, "lowest_empty_state_shares": {"O": 0.42, "Si": 0.07, "Hf": 0.0, "Ag": 0.47, "Mo": 0.03}, "threshold_shift_V": -1.585, "largest_force_left_eV_per_angstrom": 0.118, "dopants": {"Ag": {"effective_coordination_number": 3.04, "oxygen_bond_angstrom": 2.286, "share_of_its_oxygens_on_Si": 0.28, "share_of_its_oxygens_on_Hf": 0.56}, "Mo": {"effective_coordination_number": 3.99, "oxygen_bond_angstrom": 1.773, "share_of_its_oxygens_on_Si": 0.0, "share_of_its_oxygens_on_Hf": 0.5}}, "Si_O_Si_bridges": 46, "oxygens_on_one_Si": 4, "O_O_bonds": 0}, "structure_from_the_learned_potentials": {"cell_angstrom": [10.5, 10.5, 29.0], "elements": "O O Si O O O O O O Si Si O Si Si Si O O O Si O O O Si O O O Si Si O O Si O O O Si O Si O O Si O O O O O Si O Si O Si Si O O Si Si Si O O O O O Si O O O O Si Si O O O O Hf Hf O Hf O O Hf O Hf O O Hf Hf O Hf O Hf O O O O O O Hf O O O O O Hf O Hf O O Hf Hf O O Hf O O O O O O O O O Hf O O O O Hf O O Hf Hf Hf O O Hf O Hf Hf O O O O O Hf O Ag O O O Mo O Ag Ag Ag Mo O O O Ag Ag O O", "tags": "10000100011111010100010000011110100100011101110110011100100100010010101011121212111122212122221111112211112121212221212212112212111122222222112211111111111111111", "positions_angstrom": [[5.92, 7.406, 12.262], [2.27, 1.735, 8.419], [4.449, 5.534, 6.221], [8.019, 7.15, 5.228], [8.524, 3.012, 6.453], [10.47, 3.009, 11.089], [5.318, 6.712, 5.48], [0.569, 9.319, 8.669], [6.514, 10.289, 7.719], [3.025, 0.815, 9.539], [2.208, 8.223, 11.833], [5.861, 8.478, 9.762], [1.736, 3.157, 14.355], [2.289, 0.694, 12.474], [6.81, 8.898, 8.536], [8.029, 3.807, 10.698], [5.598, 1.404, 5.856], [8.333, 9.088, 9.168], [6.651, 0.181, 6.121], [6.735, 7.722, 7.426], [9.37, 0.597, 7.872], [5.838, 10.069, 11.784], [8.494, 4.187, 7.566], [1.124, 5.967, 8.344], [9.398, 8.479, 6.919], [2.342, 7.92, 7.197], [1.857, 1.486, 6.831], [9.573, 3.993, 10.216], [4.487, 1.164, 10.114], [2.096, 6.974, 12.867], [6.542, 3.782, 11.314], [7.057, 4.287, 8.266], [2.243, 5.332, 10.8], [2.818, 5.676, 6.127], [5.484, 4.293, 8.611], [4.157, 5.45, 12.702], [4.62, 2.615, 6.354], [8.17, 0.663, 5.684], [8.886, 5.684, 7.149], [5.352, 8.579, 11.306], [1.798, 9.626, 12.58], [6.607, 4.826, 12.526], [1.88, 10.378, 6.599], [3.731, 8.467, 11.314], [0.567, 3.517, 15.385], [1.082, 6.152, 9.985], [4.791, 5.529, 7.816], [2.585, 5.471, 12.407], [5.913, 6.127, 14.653], [1.972, 9.331, 7.832], [1.638, 6.504, 6.878], [3.111, 3.099, 15.203], [1.524, 1.691, 13.507], [5.633, 6.003, 13.084], [9.27, 1.555, 6.549], [6.573, 7.714, 5.806], [1.297, 7.696, 10.551], [0.367, 1.914, 6.272], [4.869, 4.063, 5.621], [5.418, 4.268, 10.216], [4.868, 2.918, 7.955], [9.285, 6.987, 6.267], [3.149, 9.836, 8.824], [6.125, 2.274, 11.807], [9.59, 3.572, 8.594], [6.321, 9.27, 5.334], [5.126, 1.02, 11.619], [9.541, 9.507, 8.175], [2.044, 0.932, 10.852], [3.066, 2.214, 6.034], [10.115, 5.538, 10.356], [0.346, 6.641, 5.876], [4.765, 1.461, 19.301], [8.458, 10.36, 19.578], [10.235, 0.705, 20.236], [3.088, 0.684, 22.234], [7.411, 8.482, 19.441], [8.338, 9.776, 21.756], [8.338, 6.666, 18.882], [6.587, 7.371, 23.769], [10.024, 4.214, 17.058], [2.949, 5.707, 20.108], [9.876, 9.409, 18.521], [1.25, 10.091, 19.291], [10.088, 5.932, 22.246], [3.084, 4.558, 23.719], [8.342, 3.267, 23.342], [9.08, 2.302, 16.541], [4.84, 8.519, 23.34], [4.909, 7.072, 19.099], [1.34, 7.048, 21.953], [4.837, 1.802, 21.949], [4.839, 7.05, 21.951], [3.086, 9.808, 23.702], [8.025, 4.588, 18.063], [8.005, 3.441, 19.717], [10.121, 6.181, 17.692], [1.833, 8.234, 19.44], [1.61, 4.3, 17.934], [4.913, 4.807, 17.449], [10.087, 7.37, 23.768], [3.088, 5.931, 22.246], [2.972, 0.768, 20.148], [1.423, 2.865, 19.616], [6.873, 0.333, 16.369], [10.042, 6.319, 20.131], [6.587, 5.934, 22.243], [3.426, 3.519, 17.133], [10.092, 2.117, 23.762], [4.427, 1.844, 17.379], [8.338, 8.522, 23.34], [6.86, 5.678, 20.091], [8.343, 4.526, 21.763], [1.342, 1.802, 21.944], [1.334, 9.774, 21.755], [3.478, 3.262, 19.313], [6.59, 9.814, 23.712], [6.451, 3.183, 15.745], [4.844, 9.775, 21.756], [10.093, 4.56, 23.72], [5.422, 8.773, 19.832], [3.088, 2.114, 23.769], [6.412, 0.373, 20.195], [3.641, 8.749, 15.234], [4.834, 4.524, 21.763], [4.838, 3.267, 23.344], [6.001, 3.159, 19.647], [6.589, 4.561, 23.714], [1.313, 6.422, 19.041], [4.86, 5.076, 19.528], [6.821, 5.261, 16.225], [1.863, 9.767, 17.23], [8.337, 7.051, 21.951], [10.09, 0.683, 22.236], [6.588, 2.12, 23.765], [1.338, 8.518, 23.34], [6.588, 0.685, 22.237], [3.091, 7.368, 23.772], [10.088, 9.812, 23.711], [8.34, 1.802, 21.949], [7.292, 6.949, 17.167], [0.732, 8.322, 15.089], [1.341, 3.266, 23.342], [1.338, 4.522, 21.76], [10.292, 1.109, 10.02], [1.834, 4.306, 13.2], [2.266, 6.907, 17.09], [8.145, 1.674, 18.889], [7.574, 1.794, 15.701], [3.884, 0.979, 12.69], [5.919, 8.652, 16.79], [4.285, 0.294, 15.849], [10.276, 0.475, 16.804], [2.148, 8.395, 16.127], [8.018, 1.408, 14.053], [4.722, 9.959, 18.511], [8.691, 4.977, 15.605], [9.383, 2.221, 12.732], [9.83, 6.737, 15.2], [10.082, 3.577, 19.249], [1.354, 1.532, 18.274]]}, "structure_after_r2SCAN": {"cell_angstrom": [10.5, 10.5, 29.0], "elements": "O O Si O O O O O O Si Si O Si Si Si O O O Si O O O Si O O O Si Si O O Si O O O Si O Si O O Si O O O O O Si O Si O Si Si O O Si Si Si O O O O O Si O O O O Si Si O O O O Hf Hf O Hf O O Hf O Hf O O Hf Hf O Hf O Hf O O O O O O Hf O O O O O Hf O Hf O O Hf Hf O O Hf O O O O O O O O O Hf O O O O Hf O O Hf Hf Hf O O Hf O Hf Hf O O O O O Hf O Ag O O O Mo O Ag Ag Ag Mo O O O Ag Ag O O", "tags": "10000100011111010100010000011110100100011101110110011100100100010010101011121212111122212122221111112211112121212221212212112212111122222222112211111111111111111", "positions_angstrom": [[5.882, 7.353, 12.243], [2.27, 1.735, 8.419], [4.449, 5.534, 6.221], [8.019, 7.15, 5.228], [8.524, 3.012, 6.453], [10.474, 2.933, 11.069], [5.318, 6.712, 5.48], [0.569, 9.319, 8.669], [6.514, 10.289, 7.719], [3.006, 0.804, 9.536], [2.209, 8.108, 11.806], [5.863, 8.452, 9.747], [1.695, 2.993, 14.176], [2.246, 0.552, 12.412], [6.81, 8.898, 8.536], [8.014, 3.679, 10.66], [5.598, 1.404, 5.856], [8.334, 9.088, 9.164], [6.651, 0.181, 6.121], [6.735, 7.722, 7.426], [9.37, 0.597, 7.872], [5.812, 10.027, 11.753], [8.494, 4.187, 7.566], [1.124, 5.967, 8.344], [9.398, 8.479, 6.919], [2.342, 7.92, 7.197], [1.857, 1.486, 6.831], [9.564, 3.924, 10.224], [4.458, 1.166, 10.116], [2.126, 6.82, 12.783], [6.538, 3.723, 11.3], [7.057, 4.287, 8.266], [2.262, 5.24, 10.693], [2.818, 5.676, 6.127], [5.484, 4.293, 8.611], [4.179, 5.31, 12.588], [4.62, 2.615, 6.354], [8.17, 0.663, 5.684], [8.886, 5.684, 7.149], [5.328, 8.532, 11.29], [1.763, 9.496, 12.542], [6.653, 4.814, 12.456], [1.88, 10.378, 6.599], [3.713, 8.407, 11.259], [0.497, 3.314, 15.161], [1.066, 6.085, 9.978], [4.791, 5.529, 7.816], [2.609, 5.33, 12.302], [5.832, 5.968, 14.603], [1.972, 9.331, 7.832], [1.638, 6.504, 6.878], [3.075, 2.876, 14.976], [1.413, 1.537, 13.372], [5.613, 5.925, 13.032], [9.27, 1.555, 6.549], [6.573, 7.714, 5.806], [1.27, 7.623, 10.531], [0.367, 1.914, 6.272], [4.869, 4.063, 5.621], [5.42, 4.236, 10.206], [4.868, 2.918, 7.955], [9.285, 6.987, 6.267], [3.149, 9.836, 8.824], [6.069, 2.244, 11.824], [9.59, 3.572, 8.594], [6.321, 9.27, 5.334], [5.09, 0.975, 11.619], [9.541, 9.507, 8.175], [1.987, 0.818, 10.805], [3.066, 2.214, 6.034], [10.106, 5.47, 10.371], [0.346, 6.641, 5.876], [4.694, 1.04, 19.033], [8.381, 9.936, 19.295], [10.159, 0.275, 19.962], [3.015, 0.242, 21.96], [7.335, 8.067, 19.198], [8.264, 9.334, 21.481], [8.274, 6.271, 18.669], [6.513, 6.929, 23.494], [9.938, 3.853, 16.85], [2.887, 5.298, 19.842], [9.792, 9.005, 18.223], [1.179, 9.68, 19.01], [10.014, 5.49, 21.971], [3.01, 4.116, 23.444], [8.268, 2.825, 23.067], [9.016, 1.939, 16.253], [4.766, 8.077, 23.065], [4.858, 6.658, 18.808], [1.266, 6.606, 21.678], [4.763, 1.36, 21.674], [4.765, 6.608, 21.676], [3.012, 9.366, 23.428], [7.948, 4.177, 17.819], [7.922, 2.998, 19.463], [10.041, 5.795, 17.432], [1.759, 7.824, 19.142], [1.529, 3.92, 17.732], [4.857, 4.376, 17.222], [10.013, 6.928, 23.494], [3.015, 5.489, 21.971], [2.904, 0.314, 19.872], [1.336, 2.456, 19.39], [6.824, -0.047, 16.112], [9.986, 5.902, 19.869], [6.514, 5.492, 21.968], [3.345, 3.126, 16.929], [10.018, 1.675, 23.487], [4.356, 1.449, 17.116], [8.265, 8.08, 23.066], [6.789, 5.251, 19.836], [8.27, 4.084, 21.488], [1.269, 1.36, 21.669], [1.26, 9.331, 21.48], [3.398, 2.834, 19.075], [6.517, 9.372, 23.437], [6.388, 2.798, 15.445], [4.77, 9.332, 21.482], [10.019, 4.118, 23.445], [5.336, 8.351, 19.56], [3.015, 1.672, 23.494], [6.334, -0.05, 19.922], [3.519, 8.345, 14.916], [4.76, 4.082, 21.488], [4.764, 2.825, 23.069], [5.927, 2.739, 19.366], [6.515, 4.118, 23.439], [1.256, 6.006, 18.768], [4.794, 4.667, 19.283], [6.758, 4.86, 16.052], [1.767, 9.342, 16.957], [8.263, 6.609, 21.677], [10.016, 0.24, 21.961], [6.514, 1.678, 23.49], [1.265, 8.075, 23.065], [6.514, 0.243, 21.962], [3.017, 6.926, 23.497], [10.014, 9.37, 23.436], [8.266, 1.36, 21.674], [7.285, 6.551, 16.94], [0.611, 7.917, 14.828], [1.267, 2.824, 23.067], [1.265, 4.08, 21.486], [10.154, 0.949, 10.185], [1.835, 4.152, 13.039], [2.194, 6.495, 16.81], [8.063, 1.248, 18.606], [7.509, 1.407, 15.43], [3.826, 0.874, 12.65], [5.823, 8.191, 16.495], [4.228, -0.178, 15.672], [10.195, 0.093, 16.507], [2.045, 7.978, 15.843], [7.954, 0.994, 13.776], [4.66, 9.536, 18.223], [8.585, 4.571, 15.352], [9.369, 2.045, 12.687], [9.693, 6.343, 14.881], [9.993, 3.158, 18.996], [1.287, 1.145, 18.012]]}, "run_times": ["melt and quench of 2 cells with the learned potential PET-MAD, 64 runs (161 atoms): 1,907 to 6,423 s each on 4 vCPUs (AMD EPYC, Intel Xeon).", "r²SCAN relaxation, 124 runs (161 atoms): 119 to 1,151 s each on 16 vCPUs (AMD EPYC, Intel Xeon).", "HSE06 single point, 4 runs (161 atoms): 482 to 932 s each on 16 vCPUs (AMD EPYC, Intel Xeon)."]}